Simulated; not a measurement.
{"formula": "TlMn2InCl6", "space_group": "C2/c", "property": "electric field gradients and quadrupole couplings", "method": {"name": "r²SCAN+U+rVV10 (U = 1.7 eV on Mn)", "program": "dft", "known_error": "In our tests on 74 crystals, none a known magnet or with a U, 83 quadrupole couplings lay typically 10% from the measured ones, but small ones can be far off, and in four salts with nearly degenerate d orbitals Fe's Mössbauer splittings were mostly 1.6 to 3 times too large."}, "notes": ["The gradients are for atoms at rest. Vzz is the tensor's principal value of largest size. A coupling is the size of eQVzz/h, for the isotope's tabulated quadrupole moment Q (Stone, IAEA, INDC(NDS)-0833, 2021). A site's number counts its element's sites in the structure's order.", "Spin–orbit coupling is left out, which can move the gradients at and beside Tl and In. In our tests it moved some heavy elements' by next to nothing, and Bi's in Bi₂Se₃ by over half.", "We haven't compared a gradient at Tl with measurement, so the known error doesn't cover it.", "The gradients are those of the magnetic state, whose order, uneven filling of the orbitals or slight distortion can give a site a gradient or an asymmetry that the structure's symmetry forbids. Where it makes a site's atoms differ, the largest is given. An NQR line leaves out the hyperfine field of that order, which would split it.", "The remaining notes are on the crystal's structure and ground state.", "In our tests on five chlorides and bromides, the gap in r²SCAN with a U was up to 1.5 eV too narrow.", "r²SCAN+U+rVV10 can choose the wrong magnetic order, or give one to a crystal that really has none."], "caution": "The crystal's structure or ground state is in some doubt; see the notes after the results.", "values": {"sites": {"Tl": {"Vzz_1e21_V_per_m2": -3.95, "asymmetry": 0.16}, "Mn": {"Vzz_1e21_V_per_m2": 4.41, "asymmetry": 0.62, "isotope": "55Mn", "quadrupole_coupling_size_MHz": 35.2, "highest_NQR_line_MHz": 9.93}, "In": {"Vzz_1e21_V_per_m2": -1.43, "asymmetry": 0.54, "isotope": "115In", "quadrupole_coupling_size_MHz": 26.7, "highest_NQR_line_MHz": 4.35}, "Cl1": {"Vzz_1e21_V_per_m2": 7.95, "asymmetry": 0.14, "Vzz_axis": "towards a neighbouring Mn", "isotope": "35Cl", "quadrupole_coupling_size_MHz": 15.7, "highest_NQR_line_MHz": 7.88}, "Cl2": {"Vzz_1e21_V_per_m2": 6.85, "asymmetry": 0.14, "Vzz_axis": "towards a neighbouring Mn", "isotope": "35Cl", "quadrupole_coupling_size_MHz": 13.5, "highest_NQR_line_MHz": 6.78}, "Cl3": {"Vzz_1e21_V_per_m2": 8.63, "asymmetry": 0.53, "Vzz_axis": "at 23° to its shortest bond (to Mn)", "isotope": "35Cl", "quadrupole_coupling_size_MHz": 17.0, "highest_NQR_line_MHz": 8.91}}}, "structure": {"cell": {"a": 14.502, "b": 11.121, "c": 7.274, "beta": 103.35}, "sites": [["Tl", "4e", 0, 0.1795, 0.25], ["Mn", "8f", 0.2032, 0.114, 0.748], ["In", "4e", 0, 0.5469, 0.25], ["Cl", "8f", 0.1382, 0.3565, 0.1046], ["Cl", "8f", 0.1368, 0.294, 0.608], ["Cl", "8f", 0.1378, 0.0324, 0.0027]], "relaxed_in": "r²SCAN+U+rVV10 (U = 1.7 eV on Mn)", "starting_structure": "a calculated one from the Alexandria database"}, "ground_state": {"method": "r²SCAN+U+rVV10", "program": "dft", "energy_above_hull_meV_per_atom": 100, "magnetic_order": "antiferromagnetic"}, "notes_on_the_results": {"notes": ["By Löwdin's projections, Cl1's p orbital along the axis of Vzz holds 1.78 electrons, and the two across it 1.88 each on average; Cl2's p orbital along the axis of Vzz holds 1.79 electrons, and the two across it 1.89 each on average; Cl3's p orbital along the axis of Vzz holds 1.81 electrons, and the two across it 1.90 each on average. These counts move charge from anions to cations, so they compare only between sites with like neighbours, and to about 0.03 electron. In our tests an imbalance of under 0.2 electron followed the gradient poorly.", "The remaining notes are on the crystal's structure and ground state.", "The crystal's relaxation moved far from the starting structure."]}, "run_times": {"this_property": ["r²SCAN+U+rVV10 single point with electric field gradients (20 atoms, 64 k-points, spin-polarised): 1.8 min on 16 vCPUs (Intel Xeon).", "r²SCAN+U+rVV10 single point (20 atoms, 64 k-points, spin-polarised): 1.7 min on 16 vCPUs (Intel Xeon).", "Together these used 56 vCPU-minutes."]}}